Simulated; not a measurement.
{"formula": "Sc4C3", "space_group": "I-43d", "property": "point defect", "of": {"defect": "C vacancy"}, "method": {"name": "HSE06 supercell at one k-point, with the atoms held where r²SCAN left them after a search in PBEsol, and corrected for its size", "program": "VASP 6.6.1, with our DFT code for the band gap and the permittivities, our DFT code for the step to the valence-band top, and pydefect 0.10.1 for the correction", "known_error": "Seven anion vacancies' levels were 0.5 eV from measured ones on average. Any check of this hybrid's levels against measurement, here or in the notes, used r²SCAN's step from the supercell's highest filled level to the valence-band top. None was repeated with the hybrid's own step, which is used here. That step is calculated in our DFT code, and is taken to be the same in VASP."}, "notes": ["The remaining notes are on the crystal's structure and ground state.", "In an intermetallic compound, boride, carbide or silicide of a transition metal, the gap in r²SCAN can be too wide as well as too narrow."], "caution": "Some of these results are doubtful; see the notes after them.", "values": {"host_band_gap_eV": 1.01, "stable_charges": [2, 1, 0], "further_charges_may_be_stable": true, "transition_levels": [{"charges": "+2/+1", "above_valence_band_eV": null, "below_conduction_band_eV": null}, {"charges": "+1/0", "above_valence_band_eV": null, "below_conduction_band_eV": null}]}, "structure": {"cell": {"a": 7.203}, "sites": [["Sc", "16c", 0.0491, 0.0491, 0.0491], ["C", "12a", 0.375, 0, 0.25]], "relaxed_in": "r²SCAN", "starting_structure": "a calculated one from the Materials Project"}, "ground_state": {"method": "r²SCAN", "program": "our DFT code", "energy_above_hull_meV_per_atom": 0, "magnetic_order": "none"}, "notes_on_the_results": {"notes": ["Charges from +4 to −2 were calculated, in a supercell of 56 atoms whose images lie 10.2 Å apart. There, at one mean-value k-point, away from Γ, VASP relaxed 14 defect structures with PBEsol, and then, with r²SCAN, the best at each charge that the defect held. A relaxation stops, often at its first step in the second functional, once it is predicted to gain under 4 meV more in the first or 8 meV in the second, and that gain is counted. One that runs out of steps may have up to 50 meV left. The size correction (after Kumagai and Oba) uses a static permittivity of 52.", "VASP then ran HSE06 on five of the defect's structures and on the perfect cell, with the atoms held. Those are the states that were stable in r²SCAN or might become so, and the hybrid hasn't tested any other charge. The valence-band top is the perfect cell's highest level, moved by HSE06's own step from its k-point to the true top, and the gap of 1.0 eV is HSE06's by our DFT code. The step from the perfect cell's highest filled level to the valence-band top is 0.75 eV, by two HSE06 runs in our DFT code on r²SCAN's structures: the perfect supercell at its one k-point, and the crystal's own cell on a k-mesh. Having only one k-point shifts that level, usually downwards through the exact exchange, and counting the step from it cancels that error.", "A carrier is widely spread in the hybrid. In so small a cell its exchange with itself and the size correction then make its level too deep, so that isn't settled.", "A charge of −1 isn't counted, since its last carriers are probably the band's own, which only so small a cell holds near the defect.", "As the Fermi level rises through the gap, the defect's charge seems to go from +2 to +1, then 0, then −1. (+2/+1) isn't settled, and came out 0.59 eV above the valence-band top and 0.42 eV below the conduction-band bottom. (+1/0) isn't settled, and came out 0.72 eV above the valence-band top and 0.29 eV below the conduction-band bottom. (0/−1) isn't settled, and came out 0.97 eV above the valence-band top and 0.04 eV below the conduction-band bottom.", "Counting from the valence-band top, the study from r²SCAN's energies, in the same gap, has (+2/+1) at 0.74 eV; (+1/0) at 0.88 eV. Not all of that study's levels are settled.", "At a charge of +2, its 4 nearest Sc (at first 2.25 Å away) move about 0.1 Å outwards. At a charge of +1, with one unpaired electron and 66% of the atoms' spin on eight Sc, its 4 nearest Sc (at first 2.25 Å away) move about 0.05 Å outwards. At a charge of 0, its 4 nearest Sc (at first 2.25 Å away) move about 0.05 Å inwards. At a charge of −1, with one unpaired electron and 52% of the atoms' spin on seven Sc, its 4 nearest Sc (at first 2.25 Å away) move about 0.05 Å inwards.", "At a charge of 0 and −1 a carrier has a wide orbital, which in so small a cell gains up to 0.18 eV too much by exchange with itself, so it may be bound that much less."]}, "run_times": {"this_property": ["Our DFT code, r²SCAN single point (14 atoms, 4×4×4 k-mesh): 8 s on 4 vCPUs (AMD EPYC).", "Our DFT code, HSE06 single point with band energies (14 atoms, 5×5×5 k-mesh, bands at 2 k-points): 63 s on 16 vCPUs (AMD EPYC).", "Our DFT code, r²SCAN single point with band energies (14 atoms, 5×5×5 k-mesh, bands at 4 k-points): 8 s on 4 vCPUs (AMD EPYC).", "Our DFT code, r²SCAN DFPT Γ-point phonons, permittivity and Born charges with their ground state (14 atoms, 6×6×6 k-mesh, 10×10×10 k-mesh for the density and further k-points of its own for the field's response): 57 s on 16 vCPUs (AMD EPYC).", "pydefect, finite-size charge corrections, 20 runs: 2 to 3 s each on 4 vCPUs (AMD EPYC), summing to 49 s.", "Our DFT code, HSE06 single point of the perfect supercell for the step to the valence-band top (56 atoms, 1 k-point): 11 s on 16 vCPUs (Intel Xeon).", "Our DFT code, HSE06 single point with band edges for the step to the valence-band top (14 atoms, 125 k-points): 17 s on 16 vCPUs (Intel Xeon).", "Its runs, timed or not, include those on the perfect crystal, and the semilocal search for the defect's structures."]}}